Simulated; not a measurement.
{"material": "amorphous SiO₂/largely crystalline HfO₂ with an oxide layer of 50% B and 50% La", "family": "dipole layers between amorphous silica and largely crystalline hafnia", "design": {"dopant": "B", "codopant": "La", "share": 50}, "added_cations_1e14_per_cm2": {"B": 3.63, "La": 3.63}, "method": "Learned potentials made this structure. NEP89 quenched the two films, and PET-MAD relaxed them, and then, with every mass set to 25 u, melted the middle of the stack at 5000 K, held it at 3200 K for 4.5 ps, cooled it to 1400 K in 9 ps and then to 100 K, and relaxed it. r²SCAN at 500 eV (PAW, Γ point, dipole correction) then relaxed it for up to 12 steps, towards 0.12 eV/Å. Atoms tagged 0 stayed where the potentials put them, and those tagged 2 moved as one body. The undoped stacks' and crystalline oxides' values were calculated beforehand in the DFT code, with the same PAW files. A threshold shift is the vacuum step of a blank, which is the same stack with a layer of HfO₂, less this stack's.", "check_against_measurements": "This method missed its check: for six elements, differences between mean shifts were 0.32 V off, where 0.25 was allowed and predicting no change gives 0.44. That supports a large change's direction, and not its size. The other quantities are unchecked.", "limits": "There is no silicon channel, gate metal or fixed charge, and the layer was put at the interface by hand. The potentials have no explicit long-range electrostatics. PET-MAD's energies favour large dipoles more than r²SCAN's do, so it probably exaggerates differences between layers. The slab's free faces can set its gap. The melt's height is fixed by an assumed volume for each oxide, which the added thickness mostly repeats.", "note": "This is one small glass. Its step scatters from glass to glass by 0.6 to 1.2 V, depending on the layer, so only the mean of many is a prediction. A state's shares are as the DFT code divides it among the atoms, and another division would give other shares.", "zero_of_the_shifts": "The blank only adds HfO₂ to HfO₂, which should shift nothing, yet its vacuum step lies 0.26 ± 0.05 V from that of the stack with no layer, for an unknown cause. So the zero of these shifts is unsure by about that much, and those from the blank were mostly more negative than the measured ones.", "threshold_shift_of_all_cells_V": {"mean": -0.439, "standard_error": 0.071, "cells": 127, "mean_from_the_stack_with_no_layer": -0.179}, "r2SCAN": {"vacuum_step_hafnia_less_silica_eV": -0.305, "slab_gap_eV": 4.016, "highest_filled_state_shares": {"O": 0.94, "Si": 0.0, "Hf": 0.05, "La": 0.0, "B": 0.0}, "lowest_empty_state_shares": {"O": 0.46, "Si": 0.03, "Hf": 0.27, "La": 0.23, "B": 0.01}, "threshold_shift_V": -1.083, "largest_force_left_eV_per_angstrom": 0.084, "dopants": {"B": {"effective_coordination_number": 2.98, "oxygen_bond_angstrom": 1.375, "share_of_its_oxygens_on_Si": 0.25, "share_of_its_oxygens_on_Hf": 0.5}, "La": {"effective_coordination_number": 4.85, "oxygen_bond_angstrom": 2.411, "share_of_its_oxygens_on_Si": 0.35, "share_of_its_oxygens_on_Hf": 0.55}}, "Si_O_Si_bridges": 44, "oxygens_on_one_Si": 9, "O_O_bonds": 0}, "structure_from_the_learned_potentials": {"cell_angstrom": [10.5, 10.5, 29.0], "elements": "O O O Si O O Si Si O O O O O O Si O O Si Si O O O Si O O Si Si Si Si O O O Si Si O O O O O O O O O Si O Si O O O O O O Si Si Si O Si O Si O Si O O Si O Si Si O O O O O O O Hf O O O Hf O O O Hf O O O O Hf Hf Hf O Hf Hf Hf O Hf Hf O Hf O Hf Hf O O O Hf Hf O O O O O Hf O O O Hf O O O Hf Hf O Hf O Hf Hf O O O O O O O O O Hf O O O O O O O O La B B O O La O O La B O O O O O La O O B", "tags": "00101011101100111000011000001111010101111000110011001100011111110000110021212221121112122211212111211121221221111212221222212111111222112222121211111111111111111111", "positions_angstrom": [[1.993, 1.491, 8.945], [4.124, 2.274, 7.548], [2.071, 8.979, 12.501], [9.264, 4.665, 6.024], [8.787, 9.113, 10.268], [5.684, 2.677, 5.516], [4.823, 10.092, 9.606], [3.536, 3.772, 11.36], [8.151, 1.05, 10.286], [8.797, 4.752, 7.578], [7.246, 8.299, 12.286], [0.928, 5.796, 9.838], [2.145, 7.383, 8.008], [10.11, 0.345, 8.7], [6.355, 4.917, 10.808], [9.95, 8.542, 12.53], [3.497, 3.552, 9.774], [0.971, 0.713, 7.937], [4.201, 2.12, 5.942], [4.209, 0.537, 5.58], [8.827, 8.846, 6.033], [3.594, 2.36, 12.149], [8.681, 10.393, 9.269], [0.707, 1.694, 6.655], [6.186, 9.282, 6.013], [2.077, 8.446, 6.775], [9.853, 7.606, 6.343], [4.667, 9.713, 6.401], [4.845, 1.314, 12.084], [3.445, 9.576, 10.329], [9.853, 4.985, 12.052], [6.539, 4.434, 9.276], [0.854, 7.152, 8.973], [9.583, 3.582, 11.217], [7.365, 2.613, 7.647], [4.997, 4.473, 11.635], [4.688, 10.034, 7.989], [4.262, 10.42, 12.753], [1.059, 6.612, 12.344], [0.851, 8.28, 10.198], [4.575, 7.942, 12.052], [10.065, 7.369, 7.969], [2.804, 2.816, 5.369], [7.881, 3.848, 8.565], [5.155, 0.968, 10.472], [8.208, 3.918, 16.304], [1.689, 9.894, 7.38], [1.978, 3.761, 7.646], [0.676, 3.486, 10.886], [6.317, 6.511, 10.649], [3.549, 8.567, 6.1], [7.71, 10.076, 8.036], [3.561, 9.21, 11.909], [0.942, 5.129, 11.384], [2.926, 2.761, 8.515], [8.186, 3.61, 5.35], [1.425, 3.113, 6.261], [5.96, 9.024, 10.085], [8.576, 9.092, 11.865], [8.379, 0.112, 12.468], [6.01, 7.926, 11.284], [9.076, 2.301, 12.118], [6.04, 1.93, 12.971], [0.87, 8.094, 11.802], [9.304, 6.249, 5.607], [7.235, 2.443, 6.025], [7.643, 9.903, 6.426], [7.726, 0.898, 5.734], [8.862, 3.531, 9.78], [2.458, 4.752, 11.993], [0.268, 4.088, 5.69], [0.856, 7.983, 5.792], [8.308, 4.762, 23.597], [1.63, 8.404, 19.355], [1.764, 3.01, 23.221], [1.511, 4.271, 18.807], [8.306, 1.263, 23.593], [0.292, 10.011, 21.836], [9.679, 8.26, 22.122], [1.496, 1.371, 19.466], [4.052, 9.867, 17.739], [0.29, 3.012, 21.834], [5.495, 6.377, 15.582], [1.832, 1.173, 14.842], [9.496, 4.671, 20.027], [3.015, 10.018, 21.638], [1.415, 10.2, 17.585], [1.765, 10.011, 23.223], [1.765, 6.509, 23.217], [7.015, 6.51, 23.225], [7.138, 5.06, 19.395], [2.811, 3.008, 19.549], [4.431, 8.262, 22.119], [2.746, 9.974, 19.442], [3.059, 8.262, 23.589], [8.167, 9.752, 19.577], [8.696, 6.446, 19.391], [0.215, 6.251, 18.301], [7.012, 3.01, 23.222], [0.966, 8.052, 16.012], [8.194, 3.191, 19.538], [5.432, 8.294, 18.415], [0.616, 1.261, 23.649], [4.757, 4.512, 14.803], [3.059, 4.76, 23.587], [9.678, 1.261, 22.122], [0.033, 1.182, 18.048], [5.868, 8.264, 23.65], [5.541, 3.009, 21.831], [4.286, 8.542, 19.976], [9.152, 1.313, 19.804], [4.102, 1.247, 19.846], [5.245, 1.188, 17.973], [3.017, 6.512, 21.633], [3.996, 3.01, 17.715], [5.543, 6.512, 21.835], [4.426, 1.26, 22.122], [0.618, 4.763, 23.647], [6.81, 4.658, 16.762], [8.266, 10.011, 21.638], [7.014, 10.011, 23.221], [9.677, 4.761, 22.122], [8.309, 8.261, 23.595], [5.47, 4.547, 18.422], [0.618, 8.258, 23.648], [6.438, 4.002, 13.681], [0.309, 8.358, 17.907], [10.016, 0.887, 15.728], [1.665, 5.23, 16.645], [4.159, 7.701, 15.146], [6.494, 10.235, 18.636], [8.265, 6.511, 21.639], [0.293, 6.51, 21.828], [5.867, 4.76, 23.646], [6.386, 2.631, 18.855], [4.242, 4.486, 19.975], [4.43, 4.76, 22.117], [5.865, 1.26, 23.648], [3.012, 3.006, 21.634], [3.058, 1.262, 23.597], [5.863, 1.024, 16.129], [8.263, 3.014, 21.637], [9.39, 9.963, 18.001], [5.545, 10.012, 21.829], [8.804, 2.95, 17.548], [2.771, 3.554, 15.637], [1.121, 5.257, 17.914], [8.507, 1.204, 11.599], [4.91, 6.372, 17.685], [1.016, 2.355, 16.697], [10.052, 6.702, 14.753], [8.532, 8.572, 15.32], [6.595, 7.992, 16.562], [7.751, 0.571, 15.013], [7.972, 8.027, 16.432], [9.334, 4.93, 15.81], [8.772, 7.412, 17.389], [9.55, 8.236, 19.964], [7.101, 7.922, 19.458], [7.722, 3.039, 14.966], [2.771, 9.452, 15.567], [6.882, 5.88, 14.219], [7.388, 4.334, 11.885], [0.768, 1.438, 15.631]]}, "structure_after_r2SCAN": {"cell_angstrom": [10.5, 10.5, 29.0], "elements": "O O O Si O O Si Si O O O O O O Si O O Si Si O O O Si O O Si Si Si Si O O O Si Si O O O O O O O O O Si O Si O O O O O O Si Si Si O Si O Si O Si O O Si O Si Si O O O O O O O Hf O O O Hf O O O Hf O O O O Hf Hf Hf O Hf Hf Hf O Hf Hf O Hf O Hf Hf O O O Hf Hf O O O O O Hf O O O Hf O O O Hf Hf O Hf O Hf Hf O O O O O O O O O Hf O O O O O O O O La B B O O La O O La B O O O O O La O O B", "tags": "00101011101100111000011000001111010101111000110011001100011111110000110021212221121112122211212111211121221221111212221222212111111222112222121211111111111111111111", "positions_angstrom": [[1.993, 1.491, 8.945], [4.124, 2.274, 7.548], [2.085, 8.932, 12.448], [9.264, 4.665, 6.024], [8.79, 9.102, 10.231], [5.684, 2.677, 5.516], [4.801, 10.047, 9.577], [3.556, 3.771, 11.341], [8.113, 1.046, 10.267], [8.797, 4.752, 7.578], [7.242, 8.298, 12.242], [0.926, 5.778, 9.807], [2.145, 7.383, 8.008], [10.11, 0.345, 8.7], [6.389, 4.89, 10.766], [9.953, 8.501, 12.466], [3.492, 3.578, 9.756], [0.971, 0.713, 7.937], [4.201, 2.12, 5.942], [4.209, 0.537, 5.58], [8.827, 8.846, 6.033], [3.576, 2.345, 12.11], [8.677, 10.401, 9.263], [0.707, 1.694, 6.655], [6.186, 9.282, 6.013], [2.077, 8.446, 6.775], [9.853, 7.606, 6.343], [4.667, 9.713, 6.401], [4.801, 1.267, 11.966], [3.431, 9.476, 10.26], [9.826, 5.018, 12.051], [6.525, 4.431, 9.226], [0.854, 7.152, 8.973], [9.495, 3.604, 11.232], [7.365, 2.613, 7.647], [5.026, 4.462, 11.59], [4.688, 10.034, 7.989], [4.265, 10.358, 12.633], [1.073, 6.58, 12.28], [0.854, 8.282, 10.172], [4.584, 7.848, 11.941], [10.065, 7.369, 7.969], [2.804, 2.816, 5.369], [7.881, 3.848, 8.565], [5.055, 0.963, 10.356], [8.179, 3.572, 15.935], [1.689, 9.894, 7.38], [1.978, 3.761, 7.646], [0.611, 3.498, 10.906], [6.419, 6.482, 10.612], [3.549, 8.567, 6.1], [7.71, 10.076, 8.036], [3.576, 9.12, 11.834], [0.933, 5.107, 11.346], [2.926, 2.761, 8.515], [8.186, 3.61, 5.35], [1.425, 3.113, 6.261], [5.969, 9.014, 10.052], [8.583, 9.075, 11.826], [8.395, 0.085, 12.421], [6.039, 7.892, 11.22], [9.102, 2.267, 12.09], [6.056, 1.86, 12.736], [0.87, 8.065, 11.766], [9.304, 6.249, 5.607], [7.235, 2.443, 6.025], [7.643, 9.903, 6.426], [7.726, 0.898, 5.734], [8.886, 3.512, 9.741], [2.448, 4.712, 11.984], [0.268, 4.088, 5.69], [0.856, 7.983, 5.792], [8.06, 4.513, 23.064], [1.386, 8.167, 18.892], [1.516, 2.76, 22.688], [1.288, 4.101, 18.348], [8.058, 1.013, 23.06], [0.045, 9.761, 21.303], [9.431, 8.01, 21.589], [1.256, 1.165, 18.994], [3.793, 9.66, 17.24], [0.043, 2.762, 21.301], [5.236, 6.34, 15.106], [1.692, 1.095, 14.403], [9.233, 4.423, 19.483], [2.768, 9.768, 21.105], [1.159, 9.967, 17.155], [1.517, 9.761, 22.69], [1.517, 6.259, 22.684], [6.768, 6.26, 22.692], [6.867, 4.811, 18.912], [2.569, 2.796, 19.024], [4.183, 8.013, 21.586], [2.48, 9.754, 18.947], [2.811, 8.013, 23.056], [7.911, 9.533, 19.056], [8.412, 6.195, 18.878], [-0.031, 6.041, 17.794], [6.764, 2.76, 22.689], [0.698, 7.837, 15.574], [7.92, 2.941, 19.07], [5.187, 8.114, 17.918], [0.368, 1.012, 23.116], [4.636, 4.403, 14.498], [2.811, 4.51, 23.054], [9.431, 1.011, 21.589], [-0.216, 0.982, 17.581], [5.62, 8.014, 23.116], [5.293, 2.76, 21.298], [4.032, 8.308, 19.454], [8.915, 1.046, 19.339], [3.855, 1.014, 19.338], [4.958, 0.976, 17.475], [2.77, 6.262, 21.1], [3.753, 2.794, 17.193], [5.296, 6.262, 21.302], [4.178, 1.01, 21.589], [0.37, 4.514, 23.114], [6.761, 4.283, 16.321], [8.019, 9.761, 21.105], [6.766, 9.761, 22.688], [9.429, 4.511, 21.589], [8.061, 8.011, 23.062], [5.248, 4.292, 17.858], [0.37, 8.008, 23.115], [6.393, 3.846, 13.569], [0.048, 8.134, 17.465], [9.929, 0.676, 15.317], [1.528, 5.078, 16.202], [3.901, 7.608, 14.634], [6.257, 10.027, 18.087], [8.018, 6.261, 21.106], [0.045, 6.26, 21.294], [5.619, 4.511, 23.113], [6.146, 2.387, 18.334], [4.044, 4.241, 19.43], [4.182, 4.511, 21.584], [5.617, 1.01, 23.115], [2.764, 2.756, 21.101], [2.81, 1.012, 23.064], [5.582, 0.891, 15.643], [8.015, 2.764, 21.104], [9.096, 9.759, 17.452], [5.297, 9.762, 21.296], [8.681, 2.543, 17.15], [2.536, 3.418, 15.086], [0.918, 5.076, 17.443], [8.497, 1.195, 11.576], [4.776, 6.169, 17.133], [0.866, 2.19, 16.299], [9.743, 6.419, 14.414], [8.345, 8.416, 14.886], [6.348, 7.949, 16.039], [7.584, 0.277, 14.862], [7.722, 7.845, 15.946], [9.347, 4.537, 15.483], [8.474, 7.126, 16.858], [9.287, 8.005, 19.412], [6.843, 7.706, 18.942], [7.726, 2.712, 14.607], [2.433, 9.292, 15.157], [6.817, 5.78, 13.944], [7.443, 4.21, 11.765], [0.634, 1.305, 15.223]]}, "run_times": ["melt and quench of 2 cells with the learned potential PET-MAD, 64 runs (164 atoms): 2,577 to 6,967 s each on 4 vCPUs (AMD EPYC, Intel Xeon).", "r²SCAN relaxation, 128 runs (164 atoms): 108 to 1,309 s each on 16 vCPUs (AMD EPYC, Intel Xeon).", "HSE06 single point, 4 runs (164 atoms): 462 to 639 s each on 16 vCPUs (AMD EPYC)."]}